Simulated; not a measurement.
{"title": "Selective deposition: the packing of a layer of aniline on Si(100)-(2×1), with one OH and one H on each dimer, and every OH on the same side of the row", "series": [{"series": "Selective deposition: a layer of aniline on each surface", "what_changes": "the surface"}, {"series": "Selective deposition: a layer of each inhibitor on Si(100)-(2×1), with one OH and one H on each dimer, and every OH on the same side of the row", "what_changes": "the inhibitor"}], "layer": "a layer of C₆H₆N and H from aniline, held by N–Si bonds, in which each molecule has opened one of the face's own bonds", "equation": "aniline → C₆H₆N* + H*", "notation": "A star marks what is bound to the surface. The bonds to the face that are named or listed are only those of each molecule's largest fragment.", "method": {"slab": "The slab was cut from the bulk crystal, with 7 atomic layers and an H-capped back. The lowest 2 layers and their H are held. The best arrangements from annealing with the learned potential PET-MAD-S were at most 0.01 eV lower in DFT. For this record DFT relaxed all but the 32 held atoms of the slab's 84 (Si₅₆H₂₄O₄), in a periodic cell of 10.87 by 10.87 Å at 90° (1.18 nm²) that is 30 Å high.", "dft": "Plane-wave PAW DFT, with a cutoff of 540 eV (around which the plane waves fade out), a 2×2 mesh of k-points shifted from Γ by 0.5 and 0.5 of a step, Gaussian smearing of 0.01 eV and a dipole correction. Each gas is one molecule in a box, at the same cutoff. Structures were converged on r²SCAN+rVV10's own forces, nearly always to 0.04 eV/Å, and to 0.1 unless a doubt says otherwise, by our optimiser, in which a learned potential only chooses the next point. Each energy is then a single point with a search for lower electronic states, magnetic ones included. The values in HSE06-D3(BJ), optB88-vdW, rev-vdW-DF2 and ωB97M-V are such single points on r²SCAN+rVV10's structures, and not those methods' own minima or saddles.", "form": "Its form is the product of a first reaction on the clean face: scission of its N–H bond. Each molecule adds across a bond of the face's, which opens. Only bonds between the same elements as in that reaction, at about the same depths, were tried, and at most one at each of the face's atoms.", "search": "Molecules were added one at a time, from 333 starts in all, which the potential PET-MAD (PET-MAD-S 1.6, learned from r²SCAN without spin), with D3(BJ) added, relaxed and ranked. In that search each took the lowest site that was left, and the earlier ones kept theirs, though DFT may have preferred other sites at each coverage. The best were also annealed from 450 K with a second learned potential. At each listed coverage DFT took a few steps from the best few of each search, and relaxed the lowest. A lower packing may exist.", "warnings": "The optimiser's points go through the program's interface for dynamics, which can warn of a trajectory's energy whenever the search jumps to an unrelated structure. A real change of electronic state at a given structure shows against its single point, and is then listed as a doubt."}, "known_errors": ["This method's transition states missed our check against measurements: r²SCAN+rVV10 put 18 of 19, mostly of small molecules on silicon and metals, lower against the gas than experiments do, and was off by 0.38 eV on average (76% of their mean size, or 3.7 decades in a rate at 250 °C), and rev-vdW-DF2 by 0.30 eV (59%). A second check judged r²SCAN+rVV10's mean errors by pass marks that we fixed beforehand. Its measurements are mostly of small molecules, and its desorptions mostly of weakly bound ones, near 200 K. The 55 free-energy barriers to desorption from metals were 22% off, mostly too high, which passes, but is no better than guessing one value for all (rev-vdW-DF2 was 30% off, mostly too low, and misses). Without Au and Ag r²SCAN+rVV10's error is 32%, which would miss. The 31 on bare oxides and graphite were 18% off, which passes (rev-vdW-DF2 was 29% off, and misses). The 20 prefactors of desorption were 1.5 decades off, mostly too high, which only just passes, but is no better than guessing one value for all. The 16 free-energy barriers to a first reaction on metals were 26% off, mostly too low, which misses (rev-vdW-DF2 was 26% off, mostly too low, and misses). The 14 free-energy barriers to a layer's decomposition on metals were 51% off, mostly too high, which misses, and is no better than guessing one value for all (rev-vdW-DF2 was 50% off, and misses). The worst was four times too high, in a perfect layer that left its fragments no free site, and 3 more layers gave no value. The 10 chances that a precursor reacts at a collision were 4.2 decades off, too high in 8, which misses, and is no better than guessing one value for all (rev-vdW-DF2 was 4.0 decades off, too high in 8, and misses). About half of those references are our estimates from the dose that saturates a face, whereas the calculation is for its best site. The 12 chances that H₂ or CH₄ reacts at a collision with a metal were 1.6 decades off, too high in 12, which passes (rev-vdW-DF2 was 1.0 decades off, too high in 10, and passes). The 43 full layers' densities were 27% off, which misses. On metals the outcome was right for 42 of 43 molecules that react on heating, and 18 of 27 that leave whole, which misses. Another 5 of its slowest cases hadn't ended. No rate was checked for a precursor of Mo, Ru or Hf, on a native oxide, or for any precursor on a layer.", "Of 30 random early layers that were searched again, twice as hard and from another seed, 28 (nine on conductors) were compared in r²SCAN+rVV10, as the other two had since been given another form. The full layer's count changed in 10 (36%), by one molecule in seven and by two in three, so its density is rough. At the same coverage the mean energy of adding moved by 0.05 eV on average (4% of its mean size), either way. The first molecule's moved by over 0.1 eV in five, and by 0.69 eV (32%) at most.", "Every molecule takes one form, that of the first on the clean face, and counts only if it lies about as close to the face as that. Later reactions, such as further bonds to the face or cross-links, are left out, as are the barriers to adding each molecule. The cell holds a whole number of molecules, so the density comes in steps of 0.85 per nm². A real layer has disorder and gaps that so small a cell can't show.", "Energies are electronic ones, extrapolated to no smearing, with no zero-point, thermal or entropy terms and no spin–orbit coupling. They hold for this slab and coverage, and the slab's size wasn't varied for this case.", "These are calculated steps on ideal slabs, and no forecast of whether or where a film grows, even where the methods agree. A rule that we built on such steps called 22 of 50 published cases of selective deposition rightly (44%), where always saying “no selectivity” gets 25."], "coverages": {"about": "An energy of adding is the equation's, for each molecule that was added since the row before, and is negative where that is favourable. Heights are those of each molecule's top atom above the clean face's four highest heavy atoms. The hidden share and the widest opening (a circle's diameter) are of the molecules' van der Waals spheres, seen from straight above. The spacing is the mean distance to the nearest molecule's foot. Charges are Bader's, for each molecule's largest fragment. All but the energies are r²SCAN+rVV10's.", "in_order": [{"molecules": 0, "per_nm2": 0.0, "protons_on_the_face": {"O–H": 4}, "dipole_e_Å": 0.22, "levels_from_the_vacuum_eV": {"highest_filled": -4.92, "lowest_empty": -3.38}}, {"molecules": 1, "per_nm2": 0.8, "energy_of_adding_eV": {"r²SCAN+rVV10": -0.87, "rev-vdW-DF2": -0.73, "optB88-vdW": -0.94, "HSE06-D3(BJ)": -0.83, "ωB97M-V": -1.0}, "bonds_to_the_face": {"N–Si": {"for_each_molecule": 1.0, "mean_Å": 1.74}}, "heights_Å": [4.4], "spacing_Å": 10.9, "hidden_share": 0.25, "widest_opening_Å": 8.8, "charge_e": -0.77, "protons_on_the_face": {"O–H": 4}, "dipole_e_Å": 0.32, "levels_from_the_vacuum_eV": {"highest_filled": -4.75, "lowest_empty": -3.16}}, {"molecules": 2, "per_nm2": 1.7, "bonds_to_the_face": {"N–Si": {"for_each_molecule": 1.0, "mean_Å": 1.74}}, "heights_Å": [4.3, 4.5], "spacing_Å": 4.7, "hidden_share": 0.47, "widest_opening_Å": 6.2, "protons_on_the_face": {"O–H": 4}, "dipole_e_Å": 0.3, "levels_from_the_vacuum_eV": {"highest_filled": -4.75, "lowest_empty": -3.12}}, {"molecules": 3, "per_nm2": 2.5, "is": "the full layer", "bonds_to_the_face": {"N–Si": {"for_each_molecule": 1.0, "mean_Å": 1.74}}, "heights_Å": [4.2, 4.4, 4.6], "spacing_Å": 4.7, "hidden_share": 0.67, "widest_opening_Å": 4.0, "protons_on_the_face": {"O–H": 4}, "dipole_e_Å": 0.3, "levels_from_the_vacuum_eV": {"highest_filled": -4.72, "lowest_empty": -3.12}}, {"molecules": 4, "per_nm2": 3.4, "is": "one more than the full layer", "bonds_to_the_face": {"N–Si": {"for_each_molecule": 1.0, "mean_Å": 1.75}}, "hydrogen_bonds": {"its N–H to the face's O": {"for_each_molecule": 0.2, "mean_Å": 2.27}}, "heights_Å": [4.5, 4.5, 4.7, 4.7], "spacing_Å": 3.6, "hidden_share": 0.87, "widest_opening_Å": 2.1, "protons_on_the_face": {"O–H": 4}, "dipole_e_Å": 0.37, "levels_from_the_vacuum_eV": {"highest_filled": -4.36, "lowest_empty": -2.97}}]}, "full_layer": {"criterion": "By our own criterion the layer is full once further molecules would each gain over 0.5 eV less than the first, on average. That is the least limit that we use.", "molecules": 3, "per_nm2": 2.5, "count_by_each_method_among_the_listed_coverages": {"r²SCAN+rVV10": 3, "rev-vdW-DF2": 3, "optB88-vdW": 3, "HSE06-D3(BJ)": 3, "ωB97M-V": 3}}, "values": [{"quantity": "the energy of adding the first molecule", "eV": {"r²SCAN+rVV10": -0.87, "rev-vdW-DF2": -0.73, "optB88-vdW": -0.94, "HSE06-D3(BJ)": -0.83, "ωB97M-V": -1.0}, "agreement": "The slab's 5 methods with dispersion agree on the sign, and span 0.27 eV, or 31% of r²SCAN+rVV10's value."}, {"quantity": "the mean energy of adding a molecule, up to the full layer", "eV": {"r²SCAN+rVV10": -0.83, "rev-vdW-DF2": -0.72, "optB88-vdW": -0.95, "HSE06-D3(BJ)": -0.85, "ωB97M-V": -1.0}, "agreement": "The slab's 5 methods with dispersion agree on the sign, and span 0.28 eV, or 34% of r²SCAN+rVV10's value."}], "structure": {"about": "The full layer as r²SCAN+rVV10 relaxed it, in Å, without the hydrogens on carbon. The vacuum lies along +z.", "cell_in_the_plane": [[10.87, 0.0], [0.0, 10.87]], "molecules": ["N 5.80 7.48 16.55; C 6.49 8.05 17.62; C 7.22 7.23 18.49; C 7.91 7.78 19.56; C 7.87 9.15 19.81; C 7.12 9.96 18.97; C 6.44 9.43 17.88; H 5.79 6.47 16.57; H 7.82 5.86 16.23", "N 5.13 2.96 16.68; C 5.94 3.28 17.76; C 5.38 3.85 18.91; C 6.17 4.15 20.01; C 7.54 3.91 19.99; C 8.11 3.36 18.84; C 7.33 3.05 17.74; H 4.19 3.32 16.79; H 4.05 4.09 14.79", "N 10.75 8.39 16.66; C 11.03 7.61 17.78; C 11.00 6.21 17.71; C 11.31 5.44 18.83; C 11.63 6.05 20.04; C 11.63 7.44 20.11; C 11.34 8.21 19.00; H 10.51 9.35 16.87; H 9.53 9.48 14.79"], "atoms_of_the_face_that_they_are_bonded_to": "Si 2.99 5.13 14.92; Si 5.24 8.28 15.11; Si 5.62 2.47 15.08; Si 8.36 5.24 15.00; Si 11.11 7.96 15.01; Si 8.55 10.61 14.90"}, "notes_on_the_results": {"doubts": ["By r²SCAN+rVV10 this form wouldn't be taken up in 100 s at 100 Pa and then stay for a second, between 100 and 300 °C, so the layer may not form."]}, "run_times": ["search for a layer's packing with the learned potential PET-MAD and D3(BJ), 5 runs (98 to 154 atoms): 2 to 599 s each on 32 vCPUs (AMD EPYC).", "r²SCAN+rVV10 relaxation, with the learned potential PET-MAD choosing the steps, 3 runs (84 to 112 atoms): 27 to 185 s each on 16 vCPUs (AMD EPYC).", "r²SCAN+rVV10 single point, with a search for lower electronic states, 7 runs (84 to 140 atoms): 56 to 413 s each on 16 vCPUs (AMD EPYC, Intel Xeon).", "anneals by molecular dynamics, and relaxations with a learned potential, and not DFT, 4 runs (98 to 140 atoms): 121 to 164 s each on one shared H100.", "r²SCAN+rVV10 start of a relaxation, with the learned potential PET-MAD choosing the steps, 20 runs (98 to 140 atoms): 52 to 376 s each on 16 vCPUs (AMD EPYC, Intel Xeon).", "r²SCAN+rVV10 relaxation of a molecule in the DFT code, with the learned potential PET-MAD choosing the steps (14 atoms): 20 s on 8 vCPUs (AMD EPYC).", "r²SCAN+rVV10 single point of a molecule in the DFT code, with a search for lower electronic states (14 atoms): 36 s on 8 vCPUs (AMD EPYC).", "search for a layer's weakest molecule with the learned potential PET-MAD and D3(BJ) (126 atoms): 78 s on 16 vCPUs (AMD EPYC).", "rev-vdW-DF2 single point, with a search for lower electronic states, 6 runs (84 to 140 atoms): 75 to 299 s each on 16 vCPUs (AMD EPYC, Intel Xeon).", "optB88-vdW single point, with a search for lower electronic states, 6 runs (84 to 140 atoms): 46 to 277 s each on 16 vCPUs (AMD EPYC, Intel Xeon).", "HSE06-D3(BJ) single point, with a search for lower electronic states, 6 runs (84 to 140 atoms): 468 to 1,448 s each on 16 vCPUs (AMD EPYC, Intel Xeon).", "ωB97M-V single point, with a search for lower electronic states, 6 runs (84 to 140 atoms): 3,650 to 5,999 s each on 16 vCPUs (Intel Xeon).", "rev-vdW-DF2 single point of a molecule in the DFT code, with a search for lower electronic states (14 atoms): 19 s on 8 vCPUs (AMD EPYC).", "optB88-vdW single point of a molecule in the DFT code, with a search for lower electronic states (14 atoms): 20 s on 8 vCPUs (AMD EPYC).", "HSE06-D3(BJ) single point of a molecule in the DFT code, with a search for lower electronic states (14 atoms): 27 s on 8 vCPUs (AMD EPYC).", "ωB97M-V single point of a molecule in the DFT code, with a search for lower electronic states (14 atoms): 63 s on 8 vCPUs (AMD EPYC)."]}